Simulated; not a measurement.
{"formula": "UAl2", "space_group": "Fd-3m", "property": "plasma frequency and Fermi velocity", "method": {"name": "r²SCAN", "program": "The DFT code and BoltzTraP2 26.3.1", "known_error": "In our tests on 28 metals, its plasma frequencies missed the measured ones by 13% in the median and were mostly too high, most of all in the magnets Fe and FeSn, at 1.7 and 2.6 times the measured."}, "notes": ["BoltzTraP2 interpolated the bands from 165 irreducible k-points. The sums over the Fermi surface are at 300 K, without spin–orbit coupling. The plasma frequency is Drude's, unscreened. All electrons are taken to have one mean free path λ, which isn't calculated. Correlations that make electrons heavier are left out.", "In reality an actinide's 5f bands are much changed by spin–orbit coupling and by correlation, which are left out, so these figures are only a rough guide wherever those bands reach the Fermi level.", "These are the figures of the magnetic order that is given, and can change much with that order.", "The remaining notes are on the crystal's structure and ground state.", "A partly filled 5f shell has several states in r²SCAN, and a calculation can end in one that is up to 0.1 eV per atom above the lowest, with another gap and another ranking of the magnetic orders. In our tests, r²SCAN's volumes for metals with moments on uranium ran from 4% too small to 7% too large.", "DFT can miss strong correlation in the 5f bands of uranium, so the real states at the Fermi level may be quite different.", "r²SCAN can give a metal moments that are too large, or that the real one lacks, and can choose the wrong order."], "caution": "The crystal's structure or ground state is in some doubt; see the notes after the results.", "values": {"plasma_frequency_eV": 3.79, "rms_fermi_velocity_1e5_m_per_s": 3.68, "resistivity_times_mean_free_path_1e-16_ohm_m2": 13.3}, "structure": {"origin_choice": 2, "cell": {"a": 7.791}, "sites": [["U", "8a", 0.125, 0.125, 0.125], ["Al", "16d", 0.5, 0.5, 0.5]], "relaxed_in": "r²SCAN", "starting_structure": "a calculated one from the Materials Project"}, "ground_state": {"method": "r²SCAN", "program": "dft", "energy_above_hull_meV_per_atom": 0, "magnetic_order": "antiferromagnetic"}, "notes_on_the_results": {"notes": ["On their own k-mesh, these sums have 0.80 states per eV and atom at the Fermi level.", "The remaining notes are on the crystal's structure and ground state.", "The ground state's moments on uranium are the spins alone, without the orbital moments that spin–orbit coupling brings. The real moments on uranium, and their order, may be quite different, and in many such metals they vanish.", "Spin–orbit coupling takes the ground state's density of states at the Fermi level from 0.87 to 1.51 per eV per atom. So large a change may come from a sharp peak, and is then unreliable."]}, "run_times": {"this_property": ["r²SCAN single point with band energies, 2 runs (6 atoms, 9×9×9 k-mesh, spin-polarised): 49 s (bands at 72 k-points) and 52 s (bands at 35 k-points) on 4 vCPUs (AMD EPYC).", "r²SCAN single point with band energies, 3 runs (6 atoms, 9×9×9 k-mesh, spin-polarised): from 25 s to 26 s (both of those: bands at 320 k-points) on 16 vCPUs (AMD EPYC), summing to 76 s.", "BoltzTraP2, band interpolation and Boltzmann transport, 3 runs (6 atoms, 14 bands): from 9 s (35 irreducible k-points) to 11 s (165 irreducible k-points) on 4 vCPUs (AMD EPYC), summing to 31 s.", "Together these used 29 vCPU-minutes."]}}